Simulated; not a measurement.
{"formula": "BaMg3(CO3)4", "space_group": "R32", "property": "lattice thermal conductivity", "of": {"temperature_K": 600}, "method": {"name": "the phonons' Boltzmann equation with three-phonon, four-phonon and isotope scattering, and wave-like tunnelling between branches, on forces from r²SCAN", "program": "The DFT code, phono3py 4.13 and FourPhonon 1.3, with our own scripts for the force constants", "known_error": "In our test of r²SCAN near 300 K on 7 crystals with such strongly damped phonons, it was typically a factor of 1.4 from the measured value, and mostly too low."}, "notes": ["The crystal is taken as perfectly ordered, and any mixing of its elements on one kind of site, as in a solid solution, would usually lower the conductivity, and greatly if their masses differ widely.", "The conductivity is a mean over directions, for the perfect lattice as it is at 0 K, whether or not that survives to this temperature.", "The force constants were fitted to the forces in 70 randomly displaced supercells, with Born charges found by perturbation theory with r²SCAN.", "The strongest bonds set the cubic forces' share, which says little of a loosely held atom.", "The carriers' medians are weighted by the heat that each mode carries, and that of the free path needn't be the product of the other two. These medians follow whichever modes still carry the heat, so more scattering can raise them.", "Branches are counted from the lowest at each wavevector.", "The phonons' mesh has 375 wavevectors, and a listed mode's share of the heat is that of all its equivalent wavevectors together. The modes nearest Γ also stand for the longer waves that the mesh misses, so their shares, and those of the lowest frequencies, depend on the mesh. The four-phonon rates are sampled at random, so the lifetime and share of a mode that is scattered mostly that way can be far off.", "Tunnelling between branches is in the conductivity, and is left out of the shares of the heat and of the medians.", "An element's sites are numbered in the order in which the structure lists them.", "Wavevectors q are in the reciprocal axes of the conventional cell.", "The remaining notes are on the crystal's structure and ground state.", "The gap in r²SCAN is typically 20 to 30% too narrow, by our tests."], "caution": "Some of these results are doubtful; see the notes after them.", "structure": {"cell": {"a": 9.638, "c": 8.128}, "sites": [["Ba", "3a", 0, 0, 0], ["Mg", "9d", 0.5488, 0, 0], ["C", "3b", 0, 0, 0.5], ["C", "9e", 0.4496, 0, 0.5], ["O", "9e", 0.5854, 0, 0.5], ["O", "9e", 0.8659, 0, 0.5], ["O", "18f", 0.0121, 0.2164, 0.2007]], "relaxed_in": "r²SCAN", "starting_structure": "a calculated one from the Alexandria database"}, "values": {"conductivity_W_per_m_K": 1.5, "conductivity_by_axis_W_per_m_K": {"a": 1.7, "b": 1.7, "c": 1.2}, "isotopically_pure_conductivity_W_per_m_K": 1.6, "conductivity_in_100_nm_grains_W_per_m_K": 1.5, "conductivity_by_axis_within_one_100_nm_grain_W_per_m_K": {"a": 1.6, "b": 1.6, "c": 1.2}, "frequency_below_which_heat_is_carried_in_100_nm_grains_cm-1": {"50%": 84, "90%": 292}, "percent_of_heat_by_the_lowest_three_branches_in_100_nm_grains": 42, "lattice_thermal_diffusivity_mm2_per_s": 0.49, "isochoric_heat_capacity_MJ_per_m3_K": 3.13, "heat_carriers": {"median_free_path_nm": 2.4, "median_speed_km_per_s": 2.6, "median_lifetime_ps": 1.1, "percent_of_heat_capacity_that_carries_half_the_heat": 2.0}, "frequency_below_which_heat_is_carried_cm-1": {"50%": 79, "90%": 284}, "percent_of_heat_by_frequency_cm-1": {"0 to 50": 23, "50 to 100": 41, "100 to 150": 13, "150 to 200": 7, "200 to 250": 4, "250 to 300": 3, "300 to 350": 2, "350 to 400": 2, "400 to 450": 2, "over 450": 4}, "percent_of_heat_by_branch": {"1": 16, "2": 20, "3": 7, "4": 18, "5": 6, "6": 4, "7 to 60": 28}, "modes_that_carry_the_most_heat": [{"branch": 4, "at": "q = (1/5, 0, 0)", "equivalent_wavevectors": 6, "frequency_cm-1": 54, "speed_km_per_s": 5.2, "lifetime_ps": 3.4, "percent_of_heat": 5.8}, {"branch": 2, "at": "q = (1/5, 0, 1/5)", "equivalent_wavevectors": 6, "frequency_cm-1": 37, "speed_km_per_s": 2.9, "lifetime_ps": 8.8, "percent_of_heat": 4.4}, {"branch": 2, "at": "q = (1/5, 0, 0)", "equivalent_wavevectors": 6, "frequency_cm-1": 32, "speed_km_per_s": 3.9, "lifetime_ps": 4.5, "percent_of_heat": 4.4}, {"branch": 4, "at": "q = (0, 1/5, 1/5)", "equivalent_wavevectors": 6, "frequency_cm-1": 65, "speed_km_per_s": 4.7, "lifetime_ps": 2.6, "percent_of_heat": 3.4}, {"branch": 1, "at": "q = (1/5, 0, 0)", "equivalent_wavevectors": 6, "frequency_cm-1": 24, "speed_km_per_s": 3.2, "lifetime_ps": 4.0, "percent_of_heat": 2.6}, {"branch": 4, "at": "q = (1/5, 0, 1/5)", "equivalent_wavevectors": 6, "frequency_cm-1": 72, "speed_km_per_s": 4.3, "lifetime_ps": 2.0, "percent_of_heat": 2.2}, {"branch": 2, "at": "q = (0, 0, 1/5)", "equivalent_wavevectors": 2, "frequency_cm-1": 28, "speed_km_per_s": 3.4, "lifetime_ps": 5.3, "percent_of_heat": 1.5}, {"branch": 2, "at": "q = (0, 1/5, 1/5)", "equivalent_wavevectors": 6, "frequency_cm-1": 46, "speed_km_per_s": 3.3, "lifetime_ps": 2.2, "percent_of_heat": 1.5}], "heat_capacity_weighted_anharmonic_linewidth_percent_of_frequency": 5.8, "that_linewidth_without_four_phonon_scattering_percent": 3.1, "cubic_forces_at_classical_thermal_displacements_percent_of_harmonic": 18, "four_phonon_percent_of_heat_carrying_phonons_scattering": 40, "tunnelling_percent_of_conductivity": 47}, "ground_state": {"method": "r²SCAN", "program": "dft", "energy_above_hull_meV_per_atom": 36, "magnetic_order": "none"}, "notes_on_the_results": {"notes": ["The conductivity would be 48% higher without four-phonon scattering, and unchanged in the relaxation-time approximation.", "Our own correction for the longest sound waves, which phono3py's mesh samples poorly, gives 6% of the conductivity.", "The grains' walls are taken to scatter every phonon. The conductivity in grains includes 0.73 W/(m K) of tunnelling, which was calculated again with the walls' scattering added to the modes' widths. The values by axis within one grain include tunnelling.", "Tunnelling isn't calculated again for the mean values without four-phonon scattering and with one isotope of each element, but is held at 0.73 W/(m K).", "By the fitted force constants, the lowest optical mode at Γ is 27 cm⁻¹, with 44% of its kinetic energy on Ba and 44% on O (27% on O3); and the lowest mode of the waves that double the cell, at q = (1/2, 0, 1/2), is 44 cm⁻¹, with 72% of its kinetic energy on Ba and 21% on O (18% on O3). Under 40 cm⁻¹ the fit can be off by tens of cm⁻¹, and can hide a weak instability. A mode can be low because its atoms are heavy, so these shares needn't show which atom is held most loosely.", "At 600 K its phonons are strongly damped. Heat then also shifts their frequencies, which is left out, and can change the value by a third or more.", "A separate calculation of its harmonic spectrum, by frozen waves, found no imaginary mode at its own wavevectors."]}, "run_times": {"this_property": ["Drawing of randomly displaced supercells: 3 s on 4 vCPUs (AMD EPYC).", "r²SCAN single point, 62 runs: from 6 s (100 atoms, 4 k-points) to 17 s (100 atoms, 9 k-points) on 16 vCPUs (AMD EPYC), summing to 9.8 min.", "r²SCAN single point, 12 runs: from 12 s to 15 s (both of those: 60 atoms, 4 k-points) on 4 vCPUs (AMD EPYC), summing to 2.6 min.", "r²SCAN DFPT permittivity and Born charges with their ground state (20 atoms, 54 k-points, further k-points of its own for the field's response): 9 s on 16 vCPUs (AMD EPYC).", "phono3py and FourPhonon, phonon Boltzmann transport with three-phonon scattering and randomly sampled four-phonon processes, after a fit of force constants to given forces (20 atoms, 375 three-phonon q-points): 4.2 min on 16 vCPUs (AMD EPYC).", "Together these used 4.0 vCPU-hours."]}}